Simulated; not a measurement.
{"formula": "LiPdAlF6", "space_group": "P-31c", "property": "magnetic ordering temperature, exchange couplings and magnons", "method": {"name": "r²SCAN fit to collinear orders' energies, with a classical Monte Carlo", "program": "The DFT code and UppASD 6.0.2", "known_error": "On insulators in our tests, it came within a quarter of the measured ordering temperature for 8 of 17, and was mostly too high."}, "notes": ["The couplings are from the energies of collinear orders, with the relaxed crystal held. 11 runs were made, in cells of up to 36 atoms. The k-meshes have 24 to 75 points.", "The magnons are from linear spin-wave theory without anisotropy.", "The Curie–Weiss temperature is much rougher than an ordering temperature, and can have the wrong sign where couplings compete.", "A coupling's neighbours are the number of such pairs that an atom of its first site has, on average.", "With the same couplings, quantum spins S would have mean-field and Curie–Weiss temperatures (S + 1)/S times as large as these classical ones.", "The remaining notes are on the crystal's structure and ground state.", "r²SCAN can choose the wrong magnetic order, or give one to a crystal that really has none."], "caution": "The crystal's structure or ground state is in some doubt; see the notes after the results.", "structure": {"cell": {"a": 4.974, "c": 9.133}, "sites": [["Li", "2c", "1/3", "2/3", 0.25], ["Pd", "2b", 0, 0, 0], ["Al", "2d", "2/3", "1/3", 0.25], ["F", "12i", 0.0265, 0.372, 0.639]], "relaxed_in": "r²SCAN", "starting_structure": "a calculated one from the Materials Project"}, "values": {"neel_temperature_K": 26, "mean_field_temperature_K": 34, "curie_weiss_temperature_K": -30, "model_keeps_the_order": true, "magnon_bandwidth_meV": 8.9, "fastest_magnon_speed_km_per_s": 5.7, "slowest_magnon_speed_km_per_s": 4.5, "mean_spins_with_what_they_induce_μB": {"Pd": 2.0}, "chief_couplings": [{"pair": "Pd–Pd", "distance_Å": 4.97, "neighbours": 6, "spins": "parallel", "J_meV": 0.08}, {"pair": "Pd–Pd", "distance_Å": 6.75, "neighbours": 6, "spins": "opposed", "J_meV": -1.37}, {"pair": "Pd–Pd", "distance_Å": 9.13, "neighbours": 2, "spins": "parallel", "J_meV": -0.01}]}, "ground_state": {"method": "r²SCAN", "program": "dft", "energy_above_hull_meV_per_atom": 0, "magnetic_order": "antiferromagnetic"}, "notes_on_the_results": {"notes": ["They are fitted to E = −Σ J e·e over pairs of unit vectors, so a positive J favours parallel spins. There are 4 couplings, out to 9.1 Å, which take in those of longer bonds. Of the couplings, 1 is too small to tell from none, and taken as none. The fit has no separate term for 2 bonds within that reach. The fit misses the energies by 0.00 meV per spin, where those energies span 8.2 meV per spin.", "All of one atom's couplings add up to: Pd +8.70 meV. In such a sum each counts as positive where it favours this order. In the model, parallel spins lie 8.2 meV per spin above this order, with the structure held.", "In the model this order is stable against every small turn, so no spiral, canting or other order lies lower.", "The remaining notes are on the crystal's structure and ground state.", "Without a U, the gap in r²SCAN of a compound with moments on an open d shell can be several times too narrow."]}, "run_times": {"this_property": ["r²SCAN single point, 2 runs (18 atoms, 75 k-points, spin-polarised): 16 to 17 s each on 4 vCPUs (AMD EPYC).", "r²SCAN single point, 9 runs (36 atoms, spin-polarised): from 7 s to 14 s (both of those: 24 k-points) on 16 vCPUs (AMD EPYC), summing to 91 s.", "UppASD, classical Heisenberg Monte Carlo temperature scan with the model's ground state and spin waves (2 spins and 14 couplings per cell, supercells of some thousands of spins): 19 s on 16 vCPUs (AMD EPYC).", "Together these used 32 vCPU-minutes."]}}